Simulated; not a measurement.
{"formula": "MgCr2O6", "space_group": "C2/m", "property": "relaxed structure and formation energy", "method": {"name": "r²SCAN+U (U = 1 eV on Cr)", "program": "dft", "known_error": "On oxides and halides with a U in our tests, it missed measured formation enthalpies by 0.03 eV per atom and volumes by 1% on average. Its competing phases and elements may have used any of our builds. Put on one zero, their energies agreed within 0.13 meV per atom in nine of ten, but about one magnetic run in fifty ended in another state."}, "notes": ["A learned potential took the relaxation's first steps, and DFT finished it. No distortion of lower symmetry was looked for, except any that an order of spins or orbitals brings, so the crystal may be unstable against one.", "The hull is built from a list of measured and predicted phases of these elements, in the same method. Most of those were relaxed by a learned potential and then loosely by DFT, which in a few left the potential's cell as it was.", "The energies of the metals with a U, and of O₂, F₂ and Cl₂, each have a shift that is fitted to measured formation enthalpies.", "A label such as O1 counts that element's sites, in the structure's order.", "The formation energy is relative to hcp Mg, Cr's fitted energy and O₂'s fitted energy.", "Its gap is called direct or indirect in the zone of the magnetic cell, which is twice as large as the crystal's primitive cell and folds its bands.", "r²SCAN+U can choose the wrong magnetic order, or give one to a crystal that really has none."], "caution": "Some of these results are doubtful; see the notes after them.", "values": {"formation_energy_eV_per_atom": -2.04, "energy_above_hull_meV_per_atom": 122, "band_gap_eV": 0.98, "gap_is_direct": false, "least_direct_gap_eV": 1.37, "density_g_per_cm3": 3.32, "volume_Å3_per_atom": 12.46, "magnetic_order": "antiferromagnetic", "kind_of_order_is_decided_in_this_method": false, "net_moment_μB_per_formula_unit": 0.0, "dimensions_of_bonding": 3, "is_polar": false, "nearest_neighbours_Å": {"Cr–O": 1.6, "Mg–O": 2.07}, "neighbours": {"Mg": "6 O (2 at 2.07 and 4 at 2.18 Å) [MgO₆ octahedron, angles 71 to 109°]", "Cr": "5 O at 1.60 to 1.91 Å [distorted CrO₅ square pyramid]", "O1": "1 Cr at 1.60 Å and 1 Mg at 2.07 Å", "O2": "3 Cr (2 at 1.87 and 1 at 1.91 Å)", "O3": "1 Cr at 1.70 Å and 2 Mg at 2.18 Å"}, "shortest_distances_of_other_pairs_Å": {"Cr–Cr": 2.99, "Mg–Cr": 3.43, "Mg–Mg": 3.56}, "lowest_mixture_of_other_formulas": [{"formula": "MgCrO4", "space_group": "Cmcm", "share_of_atoms": 0.667, "formation_energy_eV_per_atom": -2.205, "structure_is_from": "the Materials Project"}, {"formula": "CrO2", "space_group": "P4_2/mnm", "share_of_atoms": 0.333, "formation_energy_eV_per_atom": -2.077, "structure_is_from": "the Materials Project"}], "energy_above_that_mixture_meV_per_atom": 122}, "structure": {"cell": {"a": 9.791, "b": 3.559, "c": 6.594, "beta": 102.49}, "sites": [["Mg", "2a", 0, 0, 0], ["Cr", "4i", 0.2406, 0, 0.6782], ["O", "4i", 0.094, 0, 0.7468], ["O", "4i", 0.2298, 0, 0.3862], ["O", "4i", 0.3803, 0, 0.8815]], "relaxed_in": "r²SCAN+U (U = 1 eV on Cr)", "before_relaxation": {"source": "a calculated one from the Alexandria database", "space_group": "C2/m", "cell": {"a": 10.093, "b": 3.634, "c": 6.68, "beta": 102}, "sites": [["Mg", "2a", 0, 0, 0], ["Cr", "4i", 0.2456, 0, 0.6795], ["O", "4i", 0.1037, 0, 0.7601], ["O", "4i", 0.23, 0, 0.3861], ["O", "4i", 0.3878, 0, 0.8734]]}}, "notes_on_the_results": {"notes": ["Through its 6 O, Mg shares edges with 2 Mg, and corners with 6 Cr. Through its 5 O, Cr shares edges with 2 Cr, and corners with 3 Mg and 2 Cr (Cr–O–Cr 145°).", "Another structure of this formula, one from Alexandria in space group Amm2, lies 38 meV per atom below the crystal. That structure has a formation energy of −2.079 eV per atom and 14.6 Å³ per atom, and is listed with 9 atoms in its primitive cell. On its own mesh of k-points, that structure's gap is 2.4 eV in r²SCAN+U (a full calculation may find another magnetic order, and a gap that differs by about 1 eV).", "The relaxed crystal is itself among the listed phases, one built by analogy with a form of MgV₂O₆.", "The magnetic order is undecided, since the lowest states are too close to rank with confidence.", "The gap depends on the order: in r²SCAN+U and on the same k-points, another state, with a net moment of 2.0 μB per formula unit, has a gap that is 0.09 eV narrower.", "Occupations of the d shells' natural orbitals, out of 1 for each spin, with U = 1 eV on Cr: Cr, majority 0.95, 0.46, 0.45, 0.43, 0.38 and minority 0.39, 0.38, 0.34, 0.31, 0.19.", "The electrons with a U may settle in several states, and this is the lowest that a search found in this cell.", "In our tests on oxides of tetravalent or pentavalent Cr, so narrow a gap in r²SCAN with a U was typically a quarter of HSE06's. So it may be several times too narrow, though the only one that we could set against measurement was too wide."]}, "run_times": {"relaxation_and_ground_state": ["The learned potential PET-OMat, first guess at the structure, which DFT may not use (9 atoms): 10 s on 4 vCPUs (AMD EPYC).", "r²SCAN+U single point, 8 runs: from 7 s (9 atoms, 192 k-points, light settings) to 21 s (9 atoms, 192 k-points, spin-polarised, light settings) on 4 vCPUs (AMD EPYC), summing to 98 s.", "r²SCAN+U single point, 12 runs (spin-polarised): from 7 s (18 atoms, 96 k-points, light settings) to 26 s (18 atoms, 192 k-points) on 16 vCPUs (AMD EPYC), summing to 2.1 min.", "r²SCAN+U search for the lowest filling of the orbitals, 2 runs (spin-polarised, light settings): 9 s (18 atoms, 12 k-points) and 16 s (9 atoms, 30 k-points) on 4 vCPUs (AMD EPYC).", "r²SCAN+U relaxation (9 atoms, 192 k-points, spin-polarised, 8 steps): 17 s on 16 vCPUs (AMD EPYC).", "r²SCAN+U single point with band energies, 2 runs (18 atoms, 192 k-points, spin-polarised): 16 s (bands at 34 k-points) and 25 s (bands at 169 k-points) on 16 vCPUs (AMD EPYC).", "Together these used 58 vCPU-minutes."]}}